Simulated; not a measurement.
{"formula": "Sc3Zr3MnSb2", "space_group": "P-62m", "property": "magnetic ground state among collinear orders", "method": {"name": "r²SCAN", "program": "dft", "known_error": "On metals of V to Ni other than oxides and halides in our tests, it told rightly whether a magnet has a net moment or is an antiferromagnet in 82 of 96, made strong magnets' net moments 14% too large on average, and gave moments to 13 of 22 that have no magnetic order. Its competing phases and elements may have used any of our builds. Put on one zero, their energies agreed within 0.13 meV per atom in nine of ten, but about one magnetic run in fifty ended in another state."}, "notes": ["The moments are spins alone, and a site's is that within a sphere whose radius is about 0.4 of its atom's shortest bond.", "The values with spin–orbit coupling rest on a further run, with no atom moved and the spins started along c. All the others leave it out.", "The polarisation is averaged over about 0.1 eV.", "Moments that are too large can reverse the polarisation's sign, as they do in iron.", "In our tests r²SCAN made most magnetic metals' net moments too large, a few by over half. A weak moment can be several times too large, and even a large one may not be real."], "caution": "Some of these results are doubtful; see the notes after them.", "values": {"magnetic_order": "ferromagnetic", "kind_of_order_is_decided_in_this_method": true, "net_moment_μB_per_formula_unit": 1.29, "magnetisation_T": 0.076, "site_moments_μB": {"Sc": -0.23, "Zr": -0.17, "Mn": 3.27}, "spin_polarisation_at_fermi_level_percent": 33, "with_spin_orbit": {"sizes_of_spin_moments_μB": {"Sc": 0.22, "Zr": 0.16, "Mn": 3.27}, "net_spin_moment_μB_per_formula_unit": 1.3}, "without_it_on_the_same_k_points": {"sizes_of_spin_moments_μB": {"Sc": 0.22, "Zr": 0.16, "Mn": 3.27}, "net_spin_moment_μB_per_formula_unit": 1.31}, "list_of_orders": [{"order": "parallel spins", "energy_meV_per_magnetic_atom": 0}, {"order": "spins opposed in none of the Mn–Mn pairs at 3.87 Å and 1/3 at 7.67 Å", "energy_meV_per_magnetic_atom": 10.8}, {"order": "spins opposed in none of the Mn–Mn pairs at 3.87 Å and 2/3 at 7.67 Å", "energy_meV_per_magnetic_atom": 24}, {"order": "spins opposed in all of the Mn–Mn pairs at 3.87 Å and 2/3 at 7.67 Å", "energy_meV_per_magnetic_atom": 33}]}, "structure": {"cell": {"a": 7.671, "c": 3.87}, "sites": [["Sc", "3f", 0.2436, 0, 0], ["Zr", "3g", 0.6038, 0, 0.5], ["Mn", "1b", 0, 0, 0.5], ["Sb", "2c", "1/3", "2/3", 0]], "relaxed_in": "r²SCAN", "starting_structure": "a calculated one from the Open Quantum Materials Database"}, "ground_state": {"method": "r²SCAN", "program": "dft", "energy_above_hull_meV_per_atom": 59}, "notes_on_the_results": {"notes": ["By their coarse meshes of k-points, the list's energies can be several meV off.", "This is the lowest state found from five collinear starts. The list's distances and energies, per Mn, are from rougher runs with fewer k-points, on the structure relaxed from parallel spins. With the two compared states relaxed and with the full k-points, the best other state of short period (spins opposed in all of the pairs at 3.87 Å and 2/3 at 7.67 Å) lies 19.4 meV per Mn higher. An order that turns over less often, as with two layers up and two down, or unevenly, as with one spin in four, lies closer to parallel spins, at +12.8 meV per Mn with the full k-points, but isn't counted as the best other state. The list leaves out further states, from +87 up.", "By our own fit to the orders' energies, the couplings compete. So a non-collinear order, which this search leaves out, may be lower."]}}